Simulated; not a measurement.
{"formula": "Ba4AuIn3", "space_group": "P4/mmm", "property": "orbital make-up of the electronic states", "method": {"name": "r²SCAN, with Löwdin's projections of the states", "program": "our DFT code", "known_error": "In our tests on 61 crystals, our DFT code and VASP agreed within 0.05 eV on a centre and 1 point on a share nine times in ten, but another choice of orbitals often changes a share by 10 to 60% of itself, and typically moves a centre by 0.1 eV, or by 0.3 for an early metal's d and 0.7 for a metal's p."}, "notes": ["Our DFT code projects the states on free atoms' orbitals, made orthogonal by Löwdin's method, and our own script averages over energy, so counts and shares are approximate.", "A shell's centre is the mean energy of the middle 80% of its filled states, over all its element's atoms, and its marks are the means around their 10% and 90% points. Its count includes its share of the bonds, so a formally empty shell has one too.", "Energies are from the Fermi level, and states are counted down to −12 eV, or −17 for Ba 5p, In 5s and In 5p. A shell may have gaps between its marks, so its centre is a mean and needn't be a level. Weight in a distant band can pull a mark far out, and the centre too.", "Densities of states are of both spins, and are converged to about 5%, except beside narrow peaks and in dips. Those at the Fermi level are averaged over about 0.1 eV, so beside a steep edge they take in its tail.", "The rest of the states lies in shells that aren't named, such as most elements' outer s, or in no orbital, as between the atoms. Most metals' empty p shells aren't projected on, so their neighbours' counts and shares take in part of that weight.", "The empty d shell of Ba is projected on for the shares, and not for the counts.", "The d shell of Ba is wide enough to take in part of the neighbours' states, so its weight at the Fermi level can be too high.", "These states are calculated without spin–orbit coupling, which would split Au 5d, Ba 5p and In 5p."], "caution": "The crystal's structure or ground state is in some doubt; see the notes after the results.", "values": {"filled_shells": {"Ba 5p": {"electrons_per_atom": 6.0, "centre_eV": -14.13, "lower_mark_eV": -14.5, "upper_mark_eV": -13.8}, "Au 5d": {"electrons_per_atom": 9.9, "centre_eV": -4.3, "lower_mark_eV": -4.5, "upper_mark_eV": -4.1}, "In 5s": {"electrons_per_atom": 1.7, "centre_eV": -5.02, "lower_mark_eV": -5.8, "upper_mark_eV": -3.4}, "In 5p": {"electrons_per_atom": 2.6, "centre_eV": -1.04, "lower_mark_eV": -4.9, "upper_mark_eV": -0.3}}, "states_at_the_fermi_level_per_eV_per_atom": 0.66, "mean_states_per_eV_per_atom_in_ranges_from_the_fermi_level": {"−1.5 to 0 eV": 0.74, "−0.3 to 0 eV": 0.58, "0 to 0.3 eV": 0.67, "0 to 1.5 eV": 0.7}, "shares_at_the_fermi_level_percent": {"Ba 5d": 44, "In 5p": 36, "In 5s": 2, "Au 5d": 1, "the rest": 17}, "states_at_the_fermi_level_per_eV_per_atom_of_its_element": {"Ba 5d": 0.58, "Au 5d": 0.033, "In 5s": 0.044, "In 5p": 0.63}}, "structure": {"cell": {"a": 4.166, "c": 17.037}, "sites": [["Ba", "2g", 0, 0, 0.1145], ["Ba", "2g", 0, 0, 0.3722], ["Au", "1c", 0.5, 0.5, 0], ["In", "1d", 0.5, 0.5, 0.5], ["In", "2h", 0.5, 0.5, 0.2454]], "relaxed_in": "r²SCAN", "starting_structure": "a calculated one from the Alexandria database"}, "ground_state": {"method": "r²SCAN", "program": "our DFT code", "energy_above_hull_meV_per_atom": 62, "magnetic_order": "antiferromagnetic", "kind_of_order_is_decided_in_this_method": false}, "notes_on_the_results": {"notes": ["Within 1.5 eV of the Fermi level the density of states, per eV and atom and averaged over about 0.1 eV, is highest (1.14) at the upper end of that range. Within 1.5 eV of the Fermi level it is lowest (0.50) at the lower end of that range.", "The remaining notes are on the crystal's structure and ground state.", "The magnetic order is undecided, since the lowest states are too close to rank with confidence. Only some starts reach its moments, and DFT often gives such a metal moments that the real one lacks, so this one's may not be real."]}, "run_times": {"this_property": ["Our DFT code, r²SCAN single point with density of states, 4 runs (16 atoms, 108 k-points, 484-point k-mesh for the density of states, spin-polarised): 1.9 to 2.6 min each on 16 vCPUs (AMD EPYC), summing to 8.8 min.", "Of these, the runs added for the analysis of the shells (methods run: r²SCAN) used 65 vCPU-minutes.", "Of these, the runs added for the analysis of the Fermi level (methods run: r²SCAN) used 76 vCPU-minutes.", "A calculation may also rest on runs that weren't added for it."]}}